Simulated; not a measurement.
{"formula": "HfPd3Al2", "space_group": "P-3m1", "property": "Bader charges", "method": {"name": "r²SCAN, with Bader's analysis of the density", "program": "our DFT code", "known_error": "In our tests on over 100 crystals, our DFT code's and VASP's mean charges of an element differed by 0.01 e in the median, and by about 0.3 e at most, in perchlorates, where our DFT code's match a calculation with all the electrons."}, "notes": ["Sites are numbered by element in the order of the structure's list, and are given only where an element's atoms differ by 0.05 e or more.", "A Bader charge is not an oxidation state: in a salt it's usually smaller, and in an alloy it also counts how the atoms share the space.", "Our own script averages the atoms' charges, and gives any maximum of the density on a bond between two like atoms of a non-metal or metalloid to those atoms.", "Electrons between the atoms, as in an electride, count as an atom's unless the density has a maximum there.", "The values leave out spin–orbit coupling."], "structure": {"cell": {"a": 4.45, "c": 10.939}, "sites": [["Hf", "2d", "1/3", "2/3", 0.1702], ["Pd", "2c", 0, 0, 0.2662], ["Pd", "2d", "1/3", "2/3", 0.423], ["Pd", "2d", "1/3", "2/3", 0.9168], ["Al", "1a", 0, 0, 0], ["Al", "1b", 0, 0, 0.5], ["Al", "2d", "1/3", "2/3", 0.6628]], "relaxed_in": "r²SCAN", "starting_structure": "a calculated one from the Alexandria database"}, "values": {"mean_charges_e": {"Hf": 1.77, "Pd": -1.59, "Al": 1.5}, "charges_of_unlike_sites_e": {"Pd1": -1.65, "Pd2": -1.54, "Pd3": -1.57, "Al1": 1.23, "Al2": 1.78, "Al3": 1.49}, "mean_basin_volumes_Å3": {"Hf": 12.7, "Pd": 21.4, "Al": 8.4}}, "ground_state": {"method": "r²SCAN", "program": "our DFT code", "energy_above_hull_meV_per_atom": 35, "magnetic_order": "none"}, "run_times": {"this_property": ["Our DFT code, r²SCAN single point with Bader charges (12 atoms, 605 k-points): 50 s on 4 vCPUs (Intel Xeon)."]}}